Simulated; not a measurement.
{"material": "amorphous Co₄₁B₂₄P₂₀Fe₁₅", "nominal_atomic_percent": {"B": 24.0, "Co": 41.0, "Fe": 15.0, "P": 20.0}, "how_its_cells_were_made": "The learned potential PET-OMat-S 1.0 cooled 4 melts of about 100 atoms (starting temperature 2000 to 2500 K) at 56 to 69 K/ps, with its pressure corrected to DFT's, to 45% of their starting temperature, and then to 300 K in a few ps. VASP, in r²SCAN at one k-point, with collinear spin from a ferromagnetic start, then relaxed each glass's atoms and volume at 0 K. So fast a quench leaves more disorder than a real glass has, and the composition may really crystallise or unmix.", "cell": "Number 2 of 4. One cell's values scatter about the glass's.", "atoms_in_the_cell": {"B": 24, "Co": 42, "Fe": 15, "P": 20}, "structure": {"method": "A learned potential's quench, relaxed in r²SCAN by VASP.", "cubic_cell_side_angstrom": 10.01, "positions_angstrom": {"B": [[1.29, 5.66, 0.01], [6.3, 0.42, 7.32], [6.86, 4.21, 6.48], [5.98, 4.86, 2.77], [2.84, 6.35, 9.18], [9.97, 6.03, 3.32], [6.61, 2.87, 5.23], [8.25, 7.76, 6.92], [3.9, 0.27, 6.04], [8.34, 4.0, 7.52], [8.77, 9.2, 6.03], [8.5, 0.27, 2.1], [2.07, 9.32, 2.24], [5.04, 7.09, 6.88], [4.23, 7.2, 1.57], [5.95, 6.91, 5.33], [5.81, 8.02, 1.7], [1.33, 0.57, 1.25], [0.89, 3.97, 9.15], [4.15, 5.77, 0.3], [3.11, 7.89, 2.73], [8.64, 5.45, 4.48], [2.74, 8.21, 8.79], [5.88, 5.63, 6.68]], "Co": [[1.19, 7.86, 3.45], [8.94, 0.65, 0.11], [9.98, 1.68, 2.21], [0.19, 2.99, 7.59], [4.06, 9.35, 1.55], [2.77, 4.33, 9.91], [4.45, 8.31, 5.38], [4.86, 3.76, 6.15], [6.45, 0.96, 9.34], [9.91, 6.61, 1.17], [9.21, 9.73, 4.09], [6.95, 7.56, 3.58], [1.23, 5.77, 5.01], [5.95, 6.06, 1.16], [7.99, 9.38, 8.1], [6.56, 5.08, 4.66], [8.0, 5.2, 2.43], [1.84, 5.55, 2.43], [6.58, 9.86, 1.77], [2.32, 7.59, 0.9], [0.08, 9.13, 1.6], [8.08, 5.82, 6.49], [6.74, 8.79, 6.03], [9.29, 7.38, 5.08], [6.84, 4.88, 8.58], [0.14, 0.85, 6.24], [4.47, 1.38, 7.69], [6.61, 7.24, 8.13], [5.25, 2.88, 3.71], [4.4, 5.51, 8.15], [4.73, 6.63, 3.43], [4.11, 4.53, 2.01], [2.48, 2.32, 6.43], [2.42, 9.62, 7.0], [2.77, 1.36, 2.37], [9.44, 5.17, 8.68], [1.37, 2.16, 0.05], [7.83, 7.81, 1.0], [4.81, 9.0, 7.62], [2.56, 3.53, 4.03], [1.01, 7.16, 8.88], [0.18, 8.59, 7.24]], "Fe": [[2.93, 9.55, 4.19], [1.89, 4.96, 7.57], [5.58, 1.05, 5.4], [0.01, 3.98, 3.57], [7.57, 1.75, 3.45], [4.56, 7.69, 9.65], [2.84, 7.14, 6.99], [8.28, 3.09, 9.54], [4.03, 2.11, 0.16], [6.24, 3.23, 1.46], [7.88, 1.08, 5.8], [6.76, 2.49, 7.39], [1.46, 9.64, 9.46], [0.21, 4.17, 1.0], [8.63, 3.51, 5.51]], "P": [[6.47, 8.84, 9.69], [8.99, 7.78, 2.89], [0.99, 9.06, 5.29], [1.44, 1.26, 8.03], [9.69, 1.84, 4.34], [3.54, 1.66, 4.53], [4.27, 4.76, 4.29], [2.14, 3.36, 1.86], [8.42, 3.11, 1.77], [6.82, 9.73, 4.0], [9.48, 8.53, 9.55], [3.61, 3.42, 8.02], [5.89, 3.11, 9.32], [8.01, 5.77, 0.25], [8.63, 1.47, 8.04], [2.92, 7.03, 4.58], [3.75, 9.91, 9.36], [5.07, 1.36, 2.03], [0.21, 6.43, 6.95], [1.06, 3.75, 5.69]]}}, "density": {"method": "The volume that VASP's r²SCAN gave after the learned potential's quench.", "known_error": "Against 31 measured amorphous metals it was 3% high on average, and its root-mean-square error in a change was 9%.", "g_per_cm3": 6.94}}